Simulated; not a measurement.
{"series": "AlN with n Mg on cation sites and n Hf on cation sites, in a cell of 48 formula units, with the dopants filling whole columns along c, stress-free", "what_changes": "the number n", "about": "These values are gathered from the members' own records, and the series may have further members that aren't given here. A pair of members is compared in the methods that have both. The methods disagree on it if two put it in opposite orders, each by more than any stated margin, and it's otherwise too close to tell if one is within that margin. Signs are counted likewise. A percentage is null where the mean size is within the margin. Agreement between methods doesn't show that they're right.", "quantities": [{"quantity": "the rock salt phase's energy over the wurtzite phase's, in meV per formula unit", "methods_and_checks": ["DFT, from structures that the learned potential PET-MAD proposed. Each semilocal functional has its own relaxations, and any other method is a single point on those of r²SCAN+rVV10. Rock salt's cations are always quasi-random. The nearest checks against measurements follow, for r²SCAN+rVV10. The dopant's share past which rock salt is lower than wurtzite, against where it first appears in films: 33% off on 4 values (mark 25%). This missed our marks. It's 49% against 35 to 40% in AlScN, 37% against 58% in ZnMgO, and 19% against 30% in AlCrN."], "members": [{"member": "n = 0 (Al48N48)", "r²SCAN+rVV10": 300.9, "r²SCAN": 342.2, "PBEsol": 208.7, "LDA": 194.0, "HSE06": 290.4, "RPA@r²SCAN": 313.4}, {"member": "n = 6 (Al36Mg6Hf6N48)", "r²SCAN+rVV10": 215.7, "r²SCAN": 259.4, "PBEsol": 135.7, "LDA": 120.4, "HSE06": 218.4}, {"member": "n = 12 (Al24Mg12Hf12N48)", "r²SCAN+rVV10": 90.3, "r²SCAN": 135.1, "PBEsol": 31.0, "LDA": 14.1, "HSE06": 105.7}], "agreement": {"margin": 2.0, "all methods": {"on_each_member's_sign": {"agree": 3, "disagree": 0}, "on_each_pair's_order": {"agree": 3, "disagree": 0}}, "r²SCAN against r²SCAN+rVV10": {"on_each_member's_sign": {"agree": 3, "disagree": 0}, "on_each_pair's_order": {"agree": 3, "disagree": 0}, "mean_difference": 43.3, "mean_absolute_difference_as_percent_of_the_mean_size": 21.4, "mean_absolute_difference_in_changes_between_members_as_percent_of_their_mean_size": 1.7}, "PBEsol against r²SCAN+rVV10": {"on_each_member's_sign": {"agree": 3, "disagree": 0}, "on_each_pair's_order": {"agree": 3, "disagree": 0}, "mean_difference": -77.2, "mean_absolute_difference_as_percent_of_the_mean_size": 38.1, "mean_absolute_difference_in_changes_between_members_as_percent_of_their_mean_size": 15.6}, "LDA against r²SCAN+rVV10": {"on_each_member's_sign": {"agree": 3, "disagree": 0}, "on_each_pair's_order": {"agree": 3, "disagree": 0}, "mean_difference": -92.8, "mean_absolute_difference_as_percent_of_the_mean_size": 45.9, "mean_absolute_difference_in_changes_between_members_as_percent_of_their_mean_size": 14.6}, "HSE06 against r²SCAN+rVV10": {"on_each_member's_sign": {"agree": 3, "disagree": 0}, "on_each_pair's_order": {"agree": 3, "disagree": 0}, "mean_difference": 2.53, "mean_absolute_difference_as_percent_of_the_mean_size": 4.7, "mean_absolute_difference_in_changes_between_members_as_percent_of_their_mean_size": 12.3}}}, {"quantity": "the wurtzite phase's gap, in eV", "methods_and_checks": ["DFT, from structures that the learned potential PET-MAD proposed. Each semilocal functional has its own relaxations, and any other method is a single point on those of r²SCAN+rVV10. The gap counts a defect's level. The nearest checks against measurements follow. The HSE06 gap, against AlScN, AlBN, AlYN and ZnMgO films: 12% off on 13 values (mark 10%); the changes are 39% off; 7 of 8 go the right way. This missed our marks."], "members": [{"member": "n = 0 (Al48N48)", "r²SCAN+rVV10": 4.89, "r²SCAN": 4.9, "PBEsol": 4.11, "LDA": 4.42, "HSE06": 5.63, "G₀W₀@r²SCAN": 6.42}, {"member": "n = 6 (Al36Mg6Hf6N48)", "r²SCAN+rVV10": 3.95, "r²SCAN": 3.98, "PBEsol": 3.39, "LDA": 3.39, "HSE06": 4.73}, {"member": "n = 12 (Al24Mg12Hf12N48)", "r²SCAN+rVV10": 3.17, "r²SCAN": 3.19, "PBEsol": 2.66, "LDA": 2.62, "HSE06": 3.92}], "agreement": {"margin": 0.03, "all methods": {"on_each_member's_sign": {"agree": 3, "disagree": 0}, "on_each_pair's_order": {"agree": 3, "disagree": 0}}, "r²SCAN against r²SCAN+rVV10": {"on_each_member's_sign": {"agree": 3, "disagree": 0}, "on_each_pair's_order": {"agree": 3, "disagree": 0}, "mean_difference": 0.02, "mean_absolute_difference_as_percent_of_the_mean_size": 0.5, "mean_absolute_difference_in_changes_between_members_as_percent_of_their_mean_size": 1.2}, "PBEsol against r²SCAN+rVV10": {"on_each_member's_sign": {"agree": 3, "disagree": 0}, "on_each_pair's_order": {"agree": 3, "disagree": 0}, "mean_difference": -0.617, "mean_absolute_difference_as_percent_of_the_mean_size": 15.4, "mean_absolute_difference_in_changes_between_members_as_percent_of_their_mean_size": 15.7}, "LDA against r²SCAN+rVV10": {"on_each_member's_sign": {"agree": 3, "disagree": 0}, "on_each_pair's_order": {"agree": 3, "disagree": 0}, "mean_difference": -0.527, "mean_absolute_difference_as_percent_of_the_mean_size": 13.2, "mean_absolute_difference_in_changes_between_members_as_percent_of_their_mean_size": 5.2}, "HSE06 against r²SCAN+rVV10": {"on_each_member's_sign": {"agree": 3, "disagree": 0}, "on_each_pair's_order": {"agree": 3, "disagree": 0}, "mean_difference": 0.757, "mean_absolute_difference_as_percent_of_the_mean_size": 18.9, "mean_absolute_difference_in_changes_between_members_as_percent_of_their_mean_size": 2.3}}}, {"quantity": "the barrier to uniform reversal by the layered hexagonal structure, in meV per formula unit", "methods_and_checks": ["DFT, from structures that the learned potential PET-MAD proposed. Each semilocal functional has its own relaxations, and any other method is a single point on those of r²SCAN+rVV10. A barrier is its top over the starting state, so it leaves out the larger climb from any lower structure on the way. Barriers have no measured values. The nearest checks against measurements follow, for r²SCAN+rVV10. The steepest slope of a uniform reversal's energy against its polarisation, in stress-free cells, against alloy films' coercive fields: 4.0 times as large on 9 values (mark 50%). This missed our marks. In clamped AlScN it's 6 times. Films switch by nuclei and moving walls. That slope's relative changes, against those of coercive fields: the changes are 39% off; 12 of 14 go the right way. This met our marks."], "members": [{"member": "n = 0 (Al48N48)", "r²SCAN+rVV10": 226.2, "r²SCAN": 234.8, "PBEsol": 194.5, "LDA": 194.1, "HSE06": 223.6, "RPA@r²SCAN": 243.0}, {"member": "n = 6 (Al36Mg6Hf6N48)", "r²SCAN+rVV10": 144.1, "r²SCAN": 153.7, "PBEsol": 113.4, "LDA": 109.8, "HSE06": 143.9}, {"member": "n = 12 (Al24Mg12Hf12N48)", "r²SCAN+rVV10": 51.9, "r²SCAN": 60.5, "PBEsol": 30.3, "LDA": 24.9, "HSE06": 54.2}], "agreement": {"margin": 2.0, "all methods": {"on_each_member's_sign": {"agree": 3, "disagree": 0}, "on_each_pair's_order": {"agree": 3, "disagree": 0}}, "r²SCAN against r²SCAN+rVV10": {"on_each_member's_sign": {"agree": 3, "disagree": 0}, "on_each_pair's_order": {"agree": 3, "disagree": 0}, "mean_difference": 8.93, "mean_absolute_difference_as_percent_of_the_mean_size": 6.3, "mean_absolute_difference_in_changes_between_members_as_percent_of_their_mean_size": 0.6}, "PBEsol against r²SCAN+rVV10": {"on_each_member's_sign": {"agree": 3, "disagree": 0}, "on_each_pair's_order": {"agree": 3, "disagree": 0}, "mean_difference": -28.0, "mean_absolute_difference_as_percent_of_the_mean_size": 19.9, "mean_absolute_difference_in_changes_between_members_as_percent_of_their_mean_size": 5.8}, "LDA against r²SCAN+rVV10": {"on_each_member's_sign": {"agree": 3, "disagree": 0}, "on_each_pair's_order": {"agree": 3, "disagree": 0}, "mean_difference": -31.1, "mean_absolute_difference_as_percent_of_the_mean_size": 22.1, "mean_absolute_difference_in_changes_between_members_as_percent_of_their_mean_size": 4.2}, "HSE06 against r²SCAN+rVV10": {"on_each_member's_sign": {"agree": 3, "disagree": 0}, "on_each_pair's_order": {"agree": 3, "disagree": 0}, "mean_difference": -0.167, "mean_absolute_difference_as_percent_of_the_mean_size": 1.2, "mean_absolute_difference_in_changes_between_members_as_percent_of_their_mean_size": 2.8}}}, {"quantity": "the barrier on the lowest free path found, in meV per formula unit", "methods_and_checks": ["DFT, from structures that the learned potential PET-MAD proposed. Each semilocal functional has its own relaxations, and any other method is a single point on those of r²SCAN+rVV10. A barrier is its top over the starting state, so it leaves out the larger climb from any lower structure on the way. On a free path the rows of atoms needn't reverse in step, so its barrier depends on the cell's size. The main method is r²SCAN+rVV10. The other methods have only the saddle that is highest in the main one. Barriers have no measured values. The nearest checks against measurements follow, for r²SCAN+rVV10. The steepest slope of a uniform reversal's energy against its polarisation, in stress-free cells, against alloy films' coercive fields: 4.0 times as large on 9 values (mark 50%). This missed our marks. In clamped AlScN it's 6 times. Films switch by nuclei and moving walls. That slope's relative changes, against those of coercive fields: the changes are 39% off; 12 of 14 go the right way. This met our marks."], "members": [{"member": "n = 0 (Al48N48)", "r²SCAN+rVV10": 95.0, "r²SCAN": 91.4, "PBEsol": 92.5, "LDA": 96.0, "HSE06": 92.0}, {"member": "n = 6 (Al36Mg6Hf6N48)", "r²SCAN+rVV10": 74.3, "r²SCAN": 72.1, "PBEsol": 71.3, "LDA": 73.5, "HSE06": 71.0}, {"member": "n = 12 (Al24Mg12Hf12N48)", "r²SCAN+rVV10": 43.6, "r²SCAN": 49.7, "PBEsol": 26.7, "LDA": 21.5, "HSE06": 44.5}], "agreement": {"margin": 2.0, "all methods": {"on_each_member's_sign": {"agree": 3, "disagree": 0}, "on_each_pair's_order": {"agree": 3, "disagree": 0}}, "r²SCAN against r²SCAN+rVV10": {"on_each_member's_sign": {"agree": 3, "disagree": 0}, "on_each_pair's_order": {"agree": 3, "disagree": 0}, "mean_difference": 0.1, "mean_absolute_difference_as_percent_of_the_mean_size": 5.6, "mean_absolute_difference_in_changes_between_members_as_percent_of_their_mean_size": 18.9}, "PBEsol against r²SCAN+rVV10": {"on_each_member's_sign": {"agree": 3, "disagree": 0}, "on_each_pair's_order": {"agree": 3, "disagree": 0}, "mean_difference": -7.47, "mean_absolute_difference_as_percent_of_the_mean_size": 10.5, "mean_absolute_difference_in_changes_between_members_as_percent_of_their_mean_size": 28.0}, "LDA against r²SCAN+rVV10": {"on_each_member's_sign": {"agree": 3, "disagree": 0}, "on_each_pair's_order": {"agree": 3, "disagree": 0}, "mean_difference": -7.3, "mean_absolute_difference_as_percent_of_the_mean_size": 11.2, "mean_absolute_difference_in_changes_between_members_as_percent_of_their_mean_size": 44.9}, "HSE06 against r²SCAN+rVV10": {"on_each_member's_sign": {"agree": 3, "disagree": 0}, "on_each_pair's_order": {"agree": 3, "disagree": 0}, "mean_difference": -1.8, "mean_absolute_difference_as_percent_of_the_mean_size": 3.4, "mean_absolute_difference_in_changes_between_members_as_percent_of_their_mean_size": 8.2}}}, {"quantity": "the polarisation that reverses by the layered hexagonal structure, in μC/cm²", "methods_and_checks": ["DFT, from structures that the learned potential PET-MAD proposed. Each semilocal functional has its own relaxations, and any other method is a single point on those of r²SCAN+rVV10. The nearest checks against measurements follow, for r²SCAN+rVV10. The polarisation, against the remanent one of AlScN, AlBN, AlYN, AlGdN, GaScN and ZnMgO films: 7% off on 15 values (mark 10%); the changes are 37% off; 6 of 6 go the right way. This met our marks."], "members": [{"member": "n = 0 (Al48N48)", "r²SCAN+rVV10": 135.0, "r²SCAN": 134.7, "PBEsol": 133.8, "LDA": 136.0}, {"member": "n = 6 (Al36Mg6Hf6N48)", "r²SCAN+rVV10": 115.5, "r²SCAN": 115.6, "PBEsol": 114.1, "LDA": 115.6}, {"member": "n = 12 (Al24Mg12Hf12N48)", "r²SCAN+rVV10": 92.6, "r²SCAN": 93.7, "PBEsol": 89.8, "LDA": 89.8}], "agreement": {"margin": 0.3, "all methods": {"on_each_member's_sign": {"agree": 3, "disagree": 0}, "on_each_pair's_order": {"agree": 3, "disagree": 0}}, "r²SCAN against r²SCAN+rVV10": {"on_each_member's_sign": {"agree": 3, "disagree": 0}, "on_each_pair's_order": {"agree": 3, "disagree": 0}, "mean_difference": 0.3, "mean_absolute_difference_as_percent_of_the_mean_size": 0.4, "mean_absolute_difference_in_changes_between_members_as_percent_of_their_mean_size": 3.3}, "PBEsol against r²SCAN+rVV10": {"on_each_member's_sign": {"agree": 3, "disagree": 0}, "on_each_pair's_order": {"agree": 3, "disagree": 0}, "mean_difference": -1.8, "mean_absolute_difference_as_percent_of_the_mean_size": 1.6, "mean_absolute_difference_in_changes_between_members_as_percent_of_their_mean_size": 3.8}, "LDA against r²SCAN+rVV10": {"on_each_member's_sign": {"agree": 3, "disagree": 0}, "on_each_pair's_order": {"agree": 3, "disagree": 0}, "mean_difference": -0.567, "mean_absolute_difference_as_percent_of_the_mean_size": 1.1, "mean_absolute_difference_in_changes_between_members_as_percent_of_their_mean_size": 9.0}}}]}